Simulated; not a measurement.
{"formula": "BP", "space_group": "P6_3mc", "property": "quasiparticle band gap", "method": {"name": "G₀W₀ from r²SCAN, without phonons or spin–orbit coupling", "program": "dft", "known_error": "In our tests on 44 semiconductors without heavy atoms, none an oxide, G₀W₀ from r²SCAN missed the measured band gap by 0.15 eV on average, and was more often too wide."}, "notes": ["The DFT code gives the quasiparticle levels, and our own scripts extrapolate them in plane waves and k-points and interpolate them onto a denser mesh of k-points.", "The remaining notes are on the crystal's structure and ground state.", "A real form can lie above another if it is made at high pressure or temperature. DFT can also misrank two forms, as r²SCAN puts rutile above anatase, and hcp Co above bcc."], "values": {"band_gap_eV": 1.91, "gap_type": "indirect", "valence_top_at": "Γ", "conduction_bottom_at": "K", "least_direct_gap_eV": 3.8, "least_direct_gap_at": "Γ", "numerical_error_eV": 0.05, "quasiparticle_weight_at_valence_top": 0.8, "quasiparticle_weight_at_conduction_bottom": 0.82, "gap_between_the_same_states_in_r²SCAN_eV": 1.2, "gap_between_the_same_states_with_bare_exchange_eV": 6.8}, "measured": ["Measured on BP (zincblende, F-43m): band gap 2.1 eV (300 K).", "Measured on BP (F-43m): band gap 2.0 eV (298 K).", "Measured on BP (adamantine, F-43m): band gap 2.0 eV (300 K).", "Measured on BP (F-43m): smallest direct gap 4.25 eV (film, photo- and electroreflectance)."], "structure": {"cell": {"a": 3.191, "c": 5.295}, "sites": [["B", "2b", "1/3", "2/3", 0], ["P", "2b", "1/3", "2/3", 0.3742]], "relaxed_in": "r²SCAN", "starting_structure": "a calculated one from the Materials Project"}, "ground_state": {"method": "r²SCAN", "program": "dft", "energy_above_hull_meV_per_atom": 14, "band_gap_eV": 1.2, "magnetic_order": "none"}, "notes_on_the_results": {"notes": ["On 540 k-points, with the screening and the empty bands cut off at 100 eV, G₀W₀'s gap is an unconverged 1.64 eV. Extrapolating the mesh, from 240 and 540 points, changes that by 0.00 eV. Extrapolating the basis, by runs with harder PAW files and cutoffs of up to 600 eV on a coarser mesh, changes it by +0.27 eV. The numerical error is about ±0.05 eV, mostly from the basis.", "The remaining notes are on the crystal's structure and ground state.", "The crystal lies 14 meV per atom above another structure of this formula, a measured one (COD 9008835) in space group F-43m."]}, "run_times": {"this_property": ["G₀W₀@r²SCAN quasiparticle energies with their ground state, 5 runs (4 atoms): from 5 s (24 k-points, 114 bands, 100 eV screening cutoff) to 66 s (24 k-points, 856 bands, 400 eV screening cutoff) on 4 vCPUs (Intel Xeon), summing to 2.5 min.", "G₀W₀@r²SCAN quasiparticle energies with their ground state (4 atoms, 24 k-points, 1,567 bands, 600 eV screening cutoff): 92 s on 16 vCPUs (Intel Xeon).", "r²SCAN single point with band energies (4 atoms, 245 k-points, bands at 62 k-points): 3 s on 4 vCPUs (AMD EPYC 9R45).", "Together these used 35 vCPU-minutes."]}}